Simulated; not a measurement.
{"formula": "CuHgSeBr", "space_group": "Pmma", "property": "self-trapping of a carrier as a small polaron", "of": {"carrier": "electron"}, "method": {"name": "r²SCAN+rVV10 supercell at one k-point, searched from several distortions in PBEsol, with the carrier's self-interaction avoided by taking its energy from an orbital of the distorted, neutral cell and its forces from a run with a twentieth of it, and corrected for the cell's size", "program": "VASP 6.6.1, with our DFT code for the permittivities, and pydefect 0.10.1 for the correction", "known_error": "In 34 cases in oxides and halides, of which only three were free holes, it agreed with measurement on whether a carrier traps itself."}, "notes": ["A starting distortion around a single atom was calculated for Hg and Cu, and for no other element.", "The values leave out spin–orbit coupling.", "The remaining notes are on the crystal's structure and ground state.", "r²SCAN binds monovalent Cu in halides too weakly against divalent Cu and the metal, by 0.3 to 0.5 eV for each Cu atom in our tests against measurement. So it makes the real CuCl, CuBr and CuI unstable, and halides with less Cu too stable.", "r²SCAN+rVV10 puts Cu's and Ag's filled d levels too high, so such a compound's gap is typically 0.6 to 1.1 eV too narrow, and can close."], "values": {"trapping_energy_eV": 0.0}, "structure": {"cell": {"a": 9.883, "b": 4.264, "c": 9.631}, "sites": [["Cu", "4i", 0.1109, 0, 0.279], ["Hg", "2b", 0, 0.5, 0], ["Hg", "2f", 0.25, 0.5, 0.7152], ["Se", "4j", -0.004, 0.5, 0.7399], ["Br", "2e", 0.25, 0, 0.0486], ["Br", "2e", 0.25, 0, 0.4878]], "relaxed_in": "r²SCAN+rVV10", "starting_structure": "a measured one from the Crystallography Open Database"}, "ground_state": {"method": "r²SCAN+rVV10", "program": "our DFT code", "energy_above_hull_meV_per_atom": 23, "magnetic_order": "none"}, "notes_on_the_results": {"notes": ["The supercell has 48 atoms, and its images lie 9.6 Å apart. In that cell, at one mean-value k-point, away from Γ, VASP relaxed four starting distortions with PBEsol, and then with r²SCAN+rVV10 the two lowest that stayed localised and the likeliest that didn't. In r²SCAN+rVV10, at that k-point, the undistorted cell's lowest empty orbital is 39% on Se, 29% on Hg, 19% on Cu and 13% on Br, counting only what lies within spheres about the atoms, which would miss much of it if it is s-like. The electron's level is the energy of the lowest empty orbital of the distorted, neutral cell.", "A localised electron is only metastable, and costs 0.28 eV more than a free one at the conduction-band bottom. So the trapping energy is given as 0. Its level lies 0.26 eV below that edge, and the distortion costs 0.54 eV.", "28% of its orbital is on one Hg, with 33% in all on two Se nearby. The Hg's 2 bonds to Se, of 2.53 Å, lengthen by 0.24 Å, and its 2 bonds to Br, of 3.05 Å, lengthen by 0.18 Å. The Hg moves 0.29 Å relative to those neighbours.", "These energies already include pydefect's correction for the cell's small size, mostly for the ions' polarisation beyond it. It lowers the electron's energy by 0.08 eV and deepens its level by 0.17 eV, but those parts depend on the supercell, and only the totals belong to the crystal. The correction uses a high-frequency permittivity of 6.0 to 8.0 by axis, and a static permittivity of 9.1 to 13.5 by axis."]}, "run_times": {"this_property": ["Our DFT code, r²SCAN single point, 2 runs (16 atoms): 16 s (24 k-points) and 31 s (108 k-points) on 4 vCPUs (AMD EPYC).", "Our DFT code, r²SCAN single point with band energies (16 atoms, 72 k-points, bands at 81 k-points): 34 s on 16 vCPUs (AMD EPYC).", "Our DFT code, r²SCAN single point with band energies (16 atoms, 72 k-points, bands at 4 k-points): 26 s on 4 vCPUs (AMD EPYC).", "Our DFT code, r²SCAN DFPT Γ-point phonons, permittivity and Born charges with their ground state (16 atoms, 72 k-points, further k-points of its own for the field's response): 3.1 min on 16 vCPUs (AMD EPYC).", "pydefect, finite-size charge corrections, 5 runs: 3 to 6 s each on 4 vCPUs (AMD EPYC), summing to 19 s."]}}